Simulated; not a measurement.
{"formula": "Ba2FeInO5", "space_group": "Imma", "property": "lattice thermal conductivity", "of": {"temperature_K": 600}, "method": {"name": "the phonons' Boltzmann equation with three-phonon, four-phonon and isotope scattering but none by spins, and wave-like tunnelling between branches, on forces from r²SCAN+U", "program": "The DFT code, phono3py 4.13 and FourPhonon 1.3, with our own scripts for the force constants", "known_error": "In our tests near 300 K, some in PBEsol, crystals that were too anharmonic for this method or had imaginary modes came out at 0.3 to 4 times the measured value."}, "notes": ["The crystal is taken as perfectly ordered, and any mixing of its elements on one kind of site, as in a solid solution, would usually lower the conductivity, and greatly if their masses differ widely.", "The forces are those of the antiferromagnetic state that was calculated, at 0 K. Heat that the spins carry is left out, and so is their scattering of phonons. That scattering would lower the lattice's part, above all where the spins are disordered. In our test at 300 K, MnF₂, MnO and MnTe, and NiO and Fe₂O₃ with a U, came out at 0.7 to 1.4 times their measured conductivities, but Cr₂O₃ at 3.4 times.", "An element's sites are numbered in the order in which the structure lists them.", "Wavevectors q are in the reciprocal axes of the conventional cell. After ≡ comes the shortest equivalent one.", "The remaining notes are on the crystal's structure and ground state.", "In our tests on oxides, the gap in r²SCAN with a U missed measured ones by 0.5 eV on average, and was about as often too wide as too narrow.", "r²SCAN+U can choose the wrong magnetic order, or give one to a crystal that really has none."], "caution": "Some of these results are doubtful; see the notes after them.", "structure": {"cell": {"a": 5.956, "b": 15.681, "c": 6.125}, "sites": [["Ba", "8h", 0, 0.1183, 0.5043], ["Fe", "4e", 0, 0.25, 0.0613], ["In", "4a", 0, 0, 0], ["O", "4c", 0.25, 0.25, 0.25], ["O", "8g", 0.25, 0.0124, 0.25], ["O", "8h", 0, 0.1436, 0.9293]], "relaxed_in": "r²SCAN+U (U = 2.5 eV on Fe)", "starting_structure": "a guess, made by putting other elements into another crystal's structure, and relaxing or resizing it with learned potentials"}, "values": {"conductivity_W_per_m_K": null}, "ground_state": {"method": "r²SCAN+U", "program": "dft", "energy_above_hull_meV_per_atom": 0, "magnetic_order": "antiferromagnetic"}, "notes_on_the_results": {"notes": ["The conductivity isn't settled, since at 600 K the calculated widths of its phonons are on average 9.4% of their frequencies, and we trust this perturbation theory only up to 8%. Without four-phonon scattering, whose calculated rates are unsure once they are so high, the mean width would be 6.0%. The fitted force constants give no imaginary phonon.", "The solution itself came to 1.44 W/(m K), as a mean over directions. That and the figures below may be far off, and count as no values. In our tests, crystals that were too anharmonic mostly came out at 0.4 to 0.9 times their measured conductivities, but CuI at 4 times. The force constants were fitted to the forces in 40 randomly displaced supercells, with Born charges found by perturbation theory with PBEsol+U, on the crystal as relaxed in that, with a U of 3.5 eV on Fe.", "By direction, the solution came to 1.84 W/(m K) along a, 1.11 along b and 1.38 along c.", "The heat capacity is 2.48 MJ/(m³ K). In displacements as large as classical thermal motion's, the cubic forces are 25% of the harmonic ones. The strongest bonds set that figure, which says little of a loosely held atom. Over all the modes, most of which carry little heat, the phonons' widths are on average 9.4% of their frequencies, and would be 6.0% without four-phonon scattering. Four-phonon collisions make 22% of the scattering of those that carry the heat.", "Half of the heat is carried by phonons below 54 cm⁻¹, and nine tenths below 369, in a spectrum that reaches 767. Half is carried by free paths of over 4.2 nm, in modes that hold 1.1% of the heat capacity. Half is carried by phonons that are faster than 2.5 km/s, and half by those that live longer than 2.1 ps. These medians follow whichever modes still carry the heat, so more scattering can raise them.", "By frequency, in steps of 100 cm⁻¹ from zero, the shares of the heat are 64, 16, 8, 4, 3 and 3%, with 3% above 600. By branch, counted from the lowest at each wavevector, the first 6 carry 21, 19, 17, 2, 1 and 1%, and the other 48 together 39%.", "These are the 8 modes with the largest shares of the heat on this mesh of 378 wavevectors, each with its number of equivalent wavevectors, its frequency, speed and lifetime, and their joint share: branch 3 at q = (0, 0, 1/7), ×2, 43 cm⁻¹, 5.2 km/s, 11 ps, 5.2%; branch 3 at q = (1/9, 0, 1/7), ×4, 53 cm⁻¹, 4.9 km/s, 4.2 ps, 2.9%; branch 3 at q = (1/9, 0, 0), ×2, 34 cm⁻¹, 5.2 km/s, 7.2 ps, 2.5%; branch 1 at q = (0, 1/3, 1/7), ×4, 28 cm⁻¹, 2.4 km/s, 14 ps, 2.3%; branch 1 at q = (0, 1/3, 0), ×2, 20 cm⁻¹, 2.7 km/s, 20 ps, 2.2%; branch 2 at q = (1/9, 0, 0), ×2, 18 cm⁻¹, 2.8 km/s, 20 ps, 2.1%; branch 3 at q = (0, 1/3, 0), ×2, 36 cm⁻¹, 4.9 km/s, 5.3 ps, 2.0%; branch 1 at q = (1/9, 1/3, 1/7), ×8, 32 cm⁻¹, 2.4 km/s, 7.4 ps, 2.0%. The modes nearest Γ also stand for the longer waves that the mesh misses, so their shares, and those of the lowest frequencies, depend on the mesh. The four-phonon rates are sampled at random, so the lifetime and share of a mode that is scattered mostly that way can be far off.", "It would be 25% higher without four-phonon scattering, the same with one isotope of each element, and 1% lower by relaxation times, which treat every collision as resisting the flow. Tunnelling between modes gives 37% of it, or 0.54 W/(m K), which is left out of the shares of the heat above. Our own correction for the longest sound waves, which phono3py's mesh samples poorly, gives 9% of the conductivity. In grains of 100 nm, whose walls scatter every phonon, it is 1.33 W/(m K), or 92% as much. That includes 0.54 W/(m K) of tunnelling, which was calculated again with the walls' scattering added to the modes' widths. Of the heat in those grains, tunnelling aside, half is carried below 66 cm⁻¹ and nine tenths below 421, and the lowest three branches carry 51%. With tunnelling, the conductivity within such a grain is 1.72 W/(m K) along a, 1.02 along b and 1.24 along c. Tunnelling isn't calculated again for the mean values without four-phonon scattering and with one isotope of each element, but is held at 0.54 W/(m K).", "By the fitted force constants, the lowest optical mode at Γ is 65 cm⁻¹, with 92% of its kinetic energy on O (77% on O1 and 15% on O3); and the lowest mode of the waves that double the cell, at the zone-boundary point q = (0, 0, 1) ≡ (0, 1, 0), is 44 cm⁻¹, moving the atoms mostly along a, with 69% of its kinetic energy on Ba and 24% on In. A mode can be low because its atoms are heavy, so these shares needn't show which atom is held most loosely.", "At 600 K its phonons are strongly damped. Heat then also shifts their frequencies, which is left out, and can change the value by a third or more.", "A separate calculation of its harmonic spectrum, by frozen waves, found no imaginary mode at its own wavevectors.", "The remaining notes are on the crystal's structure and ground state.", "The crystal's relaxation began in space group Ima2 with 18 atoms in the primitive cell, and ended within 0.03 Å of the higher symmetry of space group Imma."]}, "run_times": {"this_property": ["Drawing of randomly displaced supercells: 2 s on 4 vCPUs (AMD EPYC).", "r²SCAN+U single point, 44 runs (spin-polarised): from 13 s (108 atoms, 2 k-points) to 1.9 min (180 atoms, 4 k-points) on 16 vCPUs, summing to 29 min.", "PBEsol+U single point (36 atoms, 18 k-points, spin-polarised): 30 s on 4 vCPUs (AMD EPYC).", "PBEsol+U single point (36 atoms, 72 k-points, spin-polarised): 26 s on 16 vCPUs (AMD EPYC).", "PBEsol+U relaxation (36 atoms, 18 k-points, spin-polarised, 6 steps): 22 s on 16 vCPUs (AMD EPYC).", "PBEsol+U single point with band energies, 2 runs (36 atoms, 72 k-points, spin-polarised): 22 s (bands at 4 k-points) and 50 s (bands at 48 k-points) on 16 vCPUs (AMD EPYC).", "PBEsol+U DFPT permittivity and Born charges with their ground state (36 atoms, 32 k-points, further k-points of its own for the field's response, spin-polarised): 2.2 min on 16 vCPUs (AMD EPYC).", "phono3py and FourPhonon, phonon Boltzmann transport with three-phonon scattering and randomly sampled four-phonon processes, after a fit of force constants to given forces (18 atoms, 378 three-phonon q-points): 3.3 min on 16 vCPUs (AMD EPYC).", "Together these used 9.8 vCPU-hours."]}}